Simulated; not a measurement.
{"formula": "LiVMoO6", "space_group": "Cm", "property": "refractive index and optical absorption", "method": {"name": "r²SCAN by independent particles, moved to HSE06's gap, without excitons, local fields, phonons or spin–orbit coupling", "program": "dft", "known_error": "In our tests on 54 crystals with direct gaps over 1.2 eV, it missed the refractive index measured below the gap by 3% on average, while Abbe numbers were about a quarter too high, and absorption near the edge was often only half the measured."}, "notes": ["The onsets share the error of HSE06's gap. In our tests on 35 oxides of early transition metals to which it gave over 4 eV, HSE06's gap was always wider than the measured one, mostly an edge of absorption, by 1.0 eV on average.", "Coordinates of k are in the reciprocal axes of the conventional cell.", "The remaining notes are on the crystal's structure and ground state.", "In a chromate or an alkali metal's vanadate, the gap in r²SCAN can be too wide, as four were by 15 to 23% in our tests."], "structure": {"cell": {"a": 9.334, "b": 3.628, "c": 6.659, "beta": 111.86}, "sites": [["Li", "2a", 0, 0, 0], ["V", "2a", 0.2105, 0, 0.6869], ["Mo", "2a", 0.8356, 0, 0.3796], ["O", "2a", 0.0456, 0, 0.7294], ["O", "2a", 0.3325, 0, 0.4698], ["O", "2a", 0.3503, 0, 0.9207], ["O", "2a", 0.6821, 0, 0.1404], ["O", "2a", 0.7175, 0, 0.5991], ["O", "2a", 0.9951, 0, 0.306]], "relaxed_in": "r²SCAN", "starting_structure": "a calculated one from the Materials Project"}, "values": {"refractive_index_at_long_wavelengths": 2.18, "electronic_permittivity": 4.76, "refractive_index_at_589_nm": 2.26, "refractive_index_at_589_nm_by_polarisation": {"at 4° from c": 2.16, "along b": 2.17, "nearly perpendicular to the bc plane": 2.43}, "birefringence_at_long_wavelengths": 0.244, "birefringence_at_589_nm": 0.266, "abbe_number": 21, "onset_of_direct_absorption_at_1_per_μm_eV": 4.22, "onset_above_band_gap_eV": 0.03, "onset_of_direct_absorption_at_10_per_μm_eV": 4.55, "direct_absorption_at_589_nm_per_μm": 0, "efficiency_of_an_ideal_solar_cell_0.5_μm_thick_by_direct_absorption_percent": 0.0}, "ground_state": {"method": "r²SCAN", "program": "dft", "energy_above_hull_meV_per_atom": 11, "magnetic_order": "none"}, "notes_on_the_results": {"notes": ["Every transition is moved up by 1.11 eV, which makes the least direct gap 4.21 eV, as in HSE06. That is also its band gap, to within 0.02 eV.", "The transition across r²SCAN's least direct gap, at a point near k = (0.5, 0.43, −0.56), is weak: its Kane energy 2|p|²/m is 0.10 eV, as a mean over polarisations. No transition at that point up to 3.0 eV higher has a mean Kane energy of 1 eV.", "Some polarisation reaches 1 per μm at 4.21 eV, and at 4.43 eV all of them do, a spread of 0.22 eV. The first polarisation lies at 9° from a and the last at 32° from c, 88° apart.", "Up to 11 eV, the mean ε₂, smoothed by 0.1 eV, has 5 peaks, of which the lowest in energy and the most prominent are 8.4 at 5.4 eV, 7.5 at 6.0 eV, 5.3 at 8.5 eV and 5.2 at 9.6 eV."]}, "run_times": {"this_property": ["HSE06 single point with band energies (9 atoms, 50 k-points, bands at 10 k-points): 20 s on 16 vCPUs (AMD EPYC).", "r²SCAN single point with independent-particle optics (9 atoms, 200 k-points, 100-point k-mesh for the optics, 68 bands, k·p interpolation between the k-points): 50 s on 4 vCPUs (Intel Xeon).", "r²SCAN single point with independent-particle optics (9 atoms, 200 k-points, 1 k-point for the optics, 24 empty bands): 39 s on 4 vCPUs (Intel Xeon).", "Together these used 11 vCPU-minutes."]}}